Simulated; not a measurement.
{"formula": "Ag2CoF4", "space_group": "Pbca", "property": "orbital make-up of the electronic states", "method": {"name": "r²SCAN+U (U = 2.3 eV on Co), with Löwdin's projections of the states", "program": "our DFT code", "known_error": "In our tests on eleven compounds of Cr to Ni, VASP's U, which acts on other orbitals than our DFT code's, gave the d states 1 to 9 points more of the valence edge, in one made the lowest empty state another band's, and moved the d states' centre up by up to 0.4 eV and the anion's p down by up to 0.6 in the five where those were compared, while another choice of orbitals often changes a share by 10 to 60% of itself."}, "notes": ["Our DFT code projects the states on free atoms' orbitals, made orthogonal by Löwdin's method, and our own script averages over energy, so counts and shares are approximate.", "A shell's centre is the mean energy of the middle 80% of its filled states, over all its element's atoms, and its marks are the means around their 10% and 90% points. Its count includes its share of the bonds, so a formally empty shell has one too.", "What a shell has below the lowest energy that is counted, as in the 2s bands of N, O and F, is left out, so its count can be short.", "Energies are from the valence-band top, and states are counted down to −12 eV. A shell may have gaps between its marks, so its centre is a mean and needn't be a level. Weight in a distant band can pull a mark far out, and the centre too.", "The U lowers the filled states of the shell that it acts on and raises the empty ones, so these figures depend on its size.", "The shares of the highest filled and the lowest empty state are means over any states that are degenerate with them. Those within 0.3 eV can differ, since a flatter band nearby can outweigh that state.", "The remaining notes are on the crystal's structure and ground state.", "In our tests on five chlorides and bromides, the gap in r²SCAN with a U was up to 1.5 eV too narrow. We have tested no fluoride, whose gap may be several eV too narrow.", "r²SCAN+U can choose the wrong magnetic order, or give one to a crystal that really has none."], "caution": "Some of these results are doubtful; see the notes after them.", "structure": {"cell": {"a": 5.519, "b": 12.701, "c": 5.443}, "sites": [["Ag", "8c", 0.0253, 0.1607, 0.4951], ["Co", "4a", 0, 0, 0], ["F", "8c", 0.0122, 0.6598, 0.5378], ["F", "8c", 0.1805, 0.5153, 0.1787]], "relaxed_in": "r²SCAN+U (U = 2.3 eV on Co)", "starting_structure": "a calculated one from the Alexandria database"}, "values": {"filled_shells": {"Ag 4d": {"electrons_per_atom": 9.9, "centre_eV": -1.16, "lower_mark_eV": -2.8, "upper_mark_eV": -0.6}, "Co 3d": {"electrons_per_atom": 7.1, "centre_eV": -2.25, "lower_mark_eV": -5.6, "upper_mark_eV": -0.1}, "F 2p": {"electrons_per_atom": 5.7, "centre_eV": -4.16, "lower_mark_eV": -5.7, "upper_mark_eV": -1.6}}, "shares_within_0.3_eV_of_the_valence_band_top_percent": {"Co 3d": 71, "F 2p": 16, "Ag 4d": 12, "the rest": 1}, "shares_within_0.3_eV_of_the_conduction_band_bottom_percent": {"F 2p": 6, "Ag 4d": 5, "Co 3d": 1, "the rest": 89}, "shares_of_the_highest_filled_state_percent": {"Co 3d": 63, "Ag 4d": 18, "F 2p": 18, "the rest": 2}, "shares_of_the_lowest_empty_state_percent": {"Ag 4d": 6, "F 2p": 3, "Co 3d": 1, "the rest": 90}}, "ground_state": {"method": "r²SCAN+U", "program": "our DFT code", "energy_above_hull_meV_per_atom": 25, "magnetic_order": "antiferromagnetic"}, "notes_on_the_results": {"notes": ["The rest of the states lies in shells that aren't named, such as most elements' outer s, or in no orbital, as between the atoms. At the conduction-band bottom it is so large that the named shells are a poor description. Most metals' empty p shells aren't projected on, so their neighbours' counts and shares take in part of that weight.", "The remaining notes are on the crystal's structure and ground state.", "The electrons with a U may settle in several states, and this is the lowest that a search found in this cell."]}, "run_times": {"this_property": ["Our DFT code, r²SCAN+U single point with density of states (28 atoms, 75 k-points, 500-point k-mesh for the density of states, spin-polarised): 7.1 min on 16 vCPUs (Intel Xeon)."]}}